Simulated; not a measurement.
{"formula": "Sr3O2I2", "space_group": "C2/m", "property": "effective masses", "method": {"name": "r²SCAN+rVV10 without spin–orbit coupling or phonons, as the bare bands' conductivity masses, averaged over each edge's carriers at 300 K", "program": "The DFT code and BoltzTraP2 26.3.1", "known_error": "We have no test on bands as narrow as its holes', whose masses depend strongly on the functional, and whose real carriers often hop as small polarons, while in our tests the electrons' masses of 12 semiconductors were 8% off HSE06's."}, "notes": ["A carrier's mass is the harmonic mean over directions.", "The distance to the next band is the least at one k-point, among the states within 0.1 eV of the edge.", "Spin–orbit coupling on its heavy atoms can change the masses markedly.", "Values are capped at 50 mₑ. A heavier mass is only rough, and the interpolation's noise can make it far too light.", "Coordinates of k are in the reciprocal axes of the conventional cell.", "The remaining notes are on the crystal's structure and ground state.", "The gap in r²SCAN+rVV10 is typically 20 to 30% too narrow, by our tests."], "values": {"electron_mass_mₑ": 0.59, "electron_masses_by_direction_mₑ": {"along b": 0.5, "at 3° from c": 0.51, "at 3° from the normal to the bc plane": 0.86}, "electron_density_of_states_mass_mₑ": 0.56, "effective_density_of_conduction_states_at_300_K_per_cm3": 1e+19, "conduction_bottom_at": "Γ", "distance_to_the_next_conduction_band_eV": 0.86, "hole_mass_mₑ": 7.1, "hole_masses_by_direction_mₑ": {"along b": 3.2, "at 5° from a": 9.7, "at 5° from the normal to the ab plane": "over 50"}, "hole_density_of_states_mass_mₑ": 13, "effective_density_of_valence_states_at_300_K_per_cm3": 1.1e+21, "valence_top_at": "zone-boundary point k = (0.5, 0.5, 0)", "distance_to_the_next_valence_band_eV": 0.3}, "structure": {"cell": {"a": 13.587, "b": 4.154, "c": 8.41, "beta": 124.62}, "sites": [["Sr", "2a", 0, 0, 0], ["Sr", "4i", 0.1991, 0, 0.7935], ["O", "4i", 0.1949, 0, 0.0732], ["I", "4i", 0.4224, 0, 0.6408]], "relaxed_in": "r²SCAN+rVV10", "starting_structure": "a calculated one from the Alexandria database"}, "ground_state": {"method": "r²SCAN+rVV10", "program": "dft", "energy_above_hull_meV_per_atom": 48, "magnetic_order": "none"}, "notes_on_the_results": {"notes": ["Holes, whose edge lies at the zone-boundary point k = (0.5, 0.5, 0): 3.19 mₑ along b, 9.65 at 5° from a and 140 at 5° from the normal to the ab plane, with a harmonic mean of 7.06. Their density-of-states mass, with all bands and valleys, is 12.8 mₑ. At the edge's own wavevector, the next band lies 0.52 eV lower. Among the states within 0.1 eV of the edge, that vertical distance falls to about 0.30 eV."]}, "run_times": {"this_property": ["r²SCAN+rVV10 single point with band energies (7 atoms, 48 k-points, bands at 85 k-points): 12 s on 4 vCPUs (AMD EPYC).", "r²SCAN+rVV10 single point with band energies, 4 runs (7 atoms, 48 k-points): from 4 s (bands at 174 k-points) to 9 s (bands at 299 k-points) on 16 vCPUs, summing to 25 s.", "BoltzTraP2, band interpolation and Boltzmann transport (7 atoms, 4 bands, 518 irreducible k-points): 8 s on 4 vCPUs (AMD EPYC).", "Together these used 8.0 vCPU-minutes."]}}